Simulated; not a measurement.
{"formula": "La6GeP4", "space_group": "Cmcm", "property": "plasma frequency and Fermi velocity", "method": {"name": "r²SCAN+rVV10", "program": "The DFT code and BoltzTraP2 26.3.1", "known_error": "In our tests on 28 metals, its plasma frequencies missed the measured ones by 13% in the median and were mostly too high, most of all in the magnets Fe and FeSn, at 1.7 and 2.6 times the measured."}, "notes": ["BoltzTraP2 interpolated the bands from 172 irreducible k-points. The sums over the Fermi surface are at 300 K, without spin–orbit coupling. The plasma frequency is Drude's, unscreened. All electrons are taken to have one mean free path λ, which isn't calculated. Correlations that make electrons heavier are left out.", "These are the figures of the magnetic order that is given, and can change much with that order."], "values": {"plasma_frequency_eV": 1.82, "rms_fermi_velocity_1e5_m_per_s": 3.46, "resistivity_times_mean_free_path_1e-16_ohm_m2": 56.9, "lowest_plasma_frequency_eV": 0.31, "highest_plasma_frequency_eV": 2.33, "resistivity_times_mean_free_path_along_best_axis_1e-16_ohm_m2": 33.5, "resistivity_times_mean_free_path_along_worst_axis_1e-16_ohm_m2": null}, "structure": {"cell": {"a": 4.272, "b": 13.966, "c": 21.511}, "sites": [["La", "4a", 0, 0, 0], ["La", "4c", 0, 0.1804, 0.25], ["La", "8f", 0, 0.2751, 0.5826], ["La", "8f", 0, 0.4531, 0.1641], ["Ge", "4c", 0, 0.8377, 0.25], ["P", "8f", 0, 0.0897, 0.1271], ["P", "8f", 0, 0.3623, 0.043]], "relaxed_in": "r²SCAN+rVV10", "starting_structure": "a calculated one from the Alexandria database"}, "ground_state": {"method": "r²SCAN+rVV10", "program": "dft", "energy_above_hull_meV_per_atom": 3, "magnetic_order": "antiferromagnetic"}, "notes_on_the_results": {"notes": ["The plasma frequency is 2.33 eV along a, 2.09 along b and 0.31 along c, with a root mean square of 1.82. On their own k-mesh, these sums have 0.31 states per eV and atom at the Fermi level.", "The resistivity times λ is 33.5 × 10⁻¹⁶ Ω m² along a, 45.4 along b and 1100 along c, with a harmonic mean of 56.9. A product of over 999 isn't given as a value, since it is only rough, and the k-mesh's noise can make it far too low.", "The remaining notes are on the crystal's structure and ground state.", "Each spin is spread over several atoms or lies between them. The spin density's absolute value adds up to 0.88 μB per formula unit, and the moments within atomic spheres, without their signs, to 0.21. The state that counts as parallel spins has a net moment of 0.78 μB per formula unit. DFT often gives a metal weak moments that the real one lacks, so this one's may not be real.", "Another opposed order of its spins, which wasn't relaxed, may lie as low, and would have somewhat different moments and bands."]}, "run_times": {"this_property": ["r²SCAN+rVV10 single point with band energies, 5 runs (22 atoms, 160 k-points, spin-polarised): from 6.7 min (bands at 48 k-points) to 32 min (bands at 320 k-points) on 16 vCPUs (Intel Xeon), summing to 62 min.", "BoltzTraP2, band interpolation and Boltzmann transport, 3 runs (22 atoms, 18 bands): from 2 s (48 irreducible k-points) to 3 s (172 irreducible k-points) on 16 vCPUs (AMD EPYC), summing to 7 s.", "Together these used 16 vCPU-hours."]}}